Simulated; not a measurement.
{"formula": "MgGeO3", "space_group": "R-3", "property": "point defect", "of": {"defect": "Mg vacancy"}, "method": {"name": "HSE06 supercell at one k-point, with the atoms held where r²SCAN left them after a search in PBEsol, and corrected for its size", "program": "VASP 6.6.1, with our DFT code for the band gap and the permittivities, and pydefect 0.10.1 for the correction", "known_error": "This sort of defect wasn't checked systematically, but donors' levels deeper than 0.1 eV were 0.3 eV from measured ones on average, and anion vacancies' 0.5 eV; it binds localised holes less deeply than our study in r²SCAN, by up to 2 eV in the widest gaps."}, "notes": ["At a charge of 0 or above, the vacancy's holes can bond the anions around it in many ways. So further starting structures brought those anions together, or moved one towards the empty site. The most promising new structures, if any, were also relaxed in r²SCAN, and count where it finds them clearly lower. A still lower one isn't ruled out.", "Only the nearest neighbours are listed, so longer bonds may be left out.", "The remaining notes are on the crystal's structure and ground state.", "The measured crystal that matches it was made under high pressure, and may be only metastable at normal pressure.", "A real form can lie above another if it is made at high pressure or temperature. DFT can also misrank two forms, as r²SCAN puts rutile above anatase, and hcp Co above bcc.", "The gap in r²SCAN is typically 20 to 30% too narrow, by our tests."], "caution": "Some of these results are doubtful; see the notes after them.", "structure": {"cell": {"a": 4.943, "c": 13.749}, "sites": [["Mg", "6c", 0, 0, 0.1415], ["Ge", "6c", 0, 0, 0.3463], ["O", "18f", 0.0175, 0.3759, 0.9227]], "relaxed_in": "r²SCAN", "starting_structure": "a measured one from the Crystallography Open Database"}, "values": {"host_band_gap_eV": 5.94, "stable_charges": [2, 1, 0, -1, -2], "further_charges_may_be_stable": true, "transition_levels": [{"charges": "+2/+1", "above_valence_band_eV": 1.3, "below_conduction_band_eV": 4.64}, {"charges": "+1/0", "above_valence_band_eV": 1.43, "below_conduction_band_eV": 4.51}, {"charges": "0/-1", "above_valence_band_eV": 1.64, "below_conduction_band_eV": 4.3}, {"charges": "-1/-2", "above_valence_band_eV": 1.65, "below_conduction_band_eV": 4.28}]}, "ground_state": {"method": "r²SCAN", "program": "our DFT code", "energy_above_hull_meV_per_atom": 9, "magnetic_order": "none"}, "notes_on_the_results": {"notes": ["Charges from +4 to −2 were calculated, in a supercell of 80 atoms whose images lie 9.9 Å apart. There, at one mean-value k-point, away from Γ, VASP relaxed 40 defect structures with PBEsol, and then, with r²SCAN, the best at each charge that the defect held. A relaxation stops, often at its first step in the second functional, once it is predicted to gain under 4 meV more in the first or 8 meV in the second, and that gain is counted. One that runs out of steps may have up to 50 meV left. The size correction (after Kumagai and Oba) uses a static permittivity of 10.2.", "VASP then ran HSE06 on five of the defect's structures and on the perfect cell, with the atoms held. Those are the states that were stable in r²SCAN or might become so, and the hybrid hasn't tested any other charge. The valence-band top is the perfect cell's highest level, moved by r²SCAN's step from its k-point to the true top, and the gap of 5.9 eV is HSE06's by our DFT code.", "As the Fermi level rises through the gap, the defect's charge goes from +2 to +1, then 0, then −1, then −2. (+2/+1) lies 1.30 eV above the valence-band top and 4.64 eV below the conduction-band bottom. (+1/0) lies 1.43 eV above the valence-band top and 4.51 eV below the conduction-band bottom. (0/−1) lies 1.64 eV above the valence-band top and 4.30 eV below the conduction-band bottom. (−1/−2) lies 1.65 eV above the valence-band top and 4.28 eV below the conduction-band bottom.", "Counting from the valence-band top, the study from r²SCAN's energies, in the same gap, has (+2/−1) unsettled at 1.21 eV; (−1/−2) at 2.30 eV. That study's energy at a charge of −1 isn't plain r²SCAN's, whose self-interaction tends to spread a carrier. The trapped hole's energy is taken from its orbital, as calculated in the same structure without that carrier.", "At a charge of −2, its 6 nearest O (at first 2.02 to 2.18 Å away) move about 0.05 Å outwards. At a charge of −1, with one unpaired electron and 77% of the atoms' spin on one O, its 6 nearest O (at first 2.02 to 2.18 Å away) move about 0.1 Å outwards. At a charge of 0, its 6 nearest O (at first 2.02 to 2.18 Å away) move by up to 0.1 Å outwards and 0.3 Å inwards, and two O have formed a bond of 1.51 Å. At a charge of +1, with one unpaired electron and 88% of the atoms' spin on two O, one O atom nearby moves 1.0 Å, and then has 1 O at 1.34 Å, while one other O atom moves 0.7 Å. At a charge of +2, one O atom nearby moves 2.0 Å, into the empty site, and then has 2 O at 1.41 to 1.57 Å.", "At a charge of +2, HSE06 leaves a force of 1.6 eV/Å, net of any in the perfect cell, on an atom, so that state might gain up to some tenths of an eV by relaxing. With self-interaction taken out, the study in r²SCAN traps a hole 2.30 eV from the valence-band top, at a charge of −1. Methods can differ by half an eV or more on such a carrier, even on one structure.", "The study in r²SCAN has these doubts, which the hybrid hasn't tested. With the Fermi level at the valence-band top, Ge on Mg's site and a distant vacancy of Ge together cost 1.2 eV less, so there this vacancy may turn into such a pair.", "The charges +1, 0 and −1 are stable by 0.10 eV at most, which is within this method's error, so they may not all be stable. HSE06 often makes so wide a gap too narrow, by a few tenths of an eV or, in the widest, by over 2 eV, so levels may lie further from one edge or both than is given, and one just inside the true gap may be missed.", "The remaining notes are on the crystal's structure and ground state.", "The crystal lies 9 meV per atom above another structure of this formula, a measured one (COD 9000963) in space group C2/c."]}, "run_times": {"this_property": ["Our DFT code, r²SCAN single point (10 atoms, 100 k-points): 6 s on 4 vCPUs (AMD EPYC).", "Our DFT code, HSE06 single point with band energies (10 atoms, 4×4×4 k-mesh, bands at 2 k-points): 13 s on 16 vCPUs (AMD EPYC).", "Our DFT code, r²SCAN single point with band energies (10 atoms, 6×6×6 k-mesh, bands at 4 k-points): 7 s on 4 vCPUs (AMD EPYC).", "Our DFT code, r²SCAN DFPT Γ-point phonons, permittivity and Born charges with their ground state (10 atoms, 100 k-points, further k-points of its own for the field's response): 8 s on 16 vCPUs (AMD EPYC).", "pydefect, finite-size charge corrections, 49 runs: 2 to 5 s each on 4 vCPUs, summing to 2.0 min.", "Its runs, timed or not, include those on the perfect crystal, and the semilocal search for the defect's structures."]}}